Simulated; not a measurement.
{"formula": "YPd3Au2", "space_group": "Cmmm", "property": "orbital make-up of the electronic states", "method": {"name": "r²SCAN, with Löwdin's projections of the states", "program": "our DFT code", "known_error": "In our tests on 61 crystals, our DFT code and VASP agreed within 0.05 eV on a centre and 1 point on a share nine times in ten, but another choice of orbitals often changes a share by 10 to 60% of itself, and typically moves a centre by 0.1 eV, or by 0.3 for an early metal's d and 0.7 for a metal's p."}, "notes": ["Our DFT code projects the states on free atoms' orbitals, made orthogonal by Löwdin's method, and our own script averages over energy, so counts and shares are approximate.", "A shell's centre is the mean energy of the middle 80% of its filled states, over all its element's atoms, and its marks are the means around their 10% and 90% points. Its count includes its share of the bonds, so a formally empty shell has one too.", "Energies are from the Fermi level, and states are counted down to −12 eV, or −17 for Y 4d. A shell may have gaps between its marks, so its centre is a mean and needn't be a level. Weight in a distant band can pull a mark far out, and the centre too.", "Densities of states are of both spins, and are converged to about 5%, except beside narrow peaks and in dips. Those at the Fermi level are averaged over about 0.1 eV, so beside a steep edge they take in its tail.", "The d shell of Y is wide enough to take in part of the neighbours' states, so its weight in the filled states and at the Fermi level can be too high.", "These states are calculated without spin–orbit coupling, which would split Au 5d."], "caution": "Some of these results are doubtful; see the notes after them.", "structure": {"cell": {"a": 4.144, "b": 12.612, "c": 3.98}, "sites": [["Y", "2a", 0, 0, 0], ["Pd", "2c", 0.5, 0, 0.5], ["Pd", "4j", 0, 0.1704, 0.5], ["Au", "4i", 0, 0.3334, 0]], "relaxed_in": "r²SCAN", "starting_structure": "a calculated one from the Alexandria database"}, "values": {"filled_shells": {"Y 4d": {"electrons_per_atom": 2.0, "centre_eV": -3.31, "lower_mark_eV": -5.6, "upper_mark_eV": -0.8}, "Pd 4d": {"electrons_per_atom": 9.4, "centre_eV": -2.66, "lower_mark_eV": -4.8, "upper_mark_eV": -1.3}, "Au 5d": {"electrons_per_atom": 9.7, "centre_eV": -4.48, "lower_mark_eV": -5.7, "upper_mark_eV": -2.2}}, "states_at_the_fermi_level_per_eV_per_atom": 0.29, "mean_states_per_eV_per_atom_in_ranges_from_the_fermi_level": {"−1.5 to 0 eV": 0.7, "−0.3 to 0 eV": 0.32, "0 to 0.3 eV": 0.29, "0 to 1.5 eV": 0.31}, "shares_at_the_fermi_level_percent": {"Pd 4d": 27, "Y 4d": 18, "Au 5d": 9, "the rest": 45}, "states_at_the_fermi_level_per_eV_per_atom_of_its_element": {"Y 4d": 0.31, "Pd 4d": 0.16, "Au 5d": 0.081}}, "ground_state": {"method": "r²SCAN", "program": "our DFT code", "energy_above_hull_meV_per_atom": 0, "magnetic_order": "none"}, "notes_on_the_results": {"notes": ["Within 1.5 eV of the Fermi level the density of states, per eV and atom and averaged over about 0.1 eV, is highest (1.51) at −1.30 eV. Within 1.5 eV of the Fermi level it is lowest (0.24) at +0.80 eV.", "The rest of the states lies in shells that aren't named, such as most elements' outer s, or in no orbital, as between the atoms. At the Fermi level it is so large that the named shells are a poor description. Most metals' empty p shells aren't projected on, so their neighbours' counts and shares take in part of that weight."]}, "run_times": {"this_property": ["Our DFT code, r²SCAN single point with density of states (6 atoms, 9×9×9 k-mesh, 17×17×17 k-mesh for the density of states): 22 s on 16 vCPUs (AMD EPYC)."]}}